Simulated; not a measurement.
{"formula": "Mo2TeSeS2", "space_group": "P3m1", "property": "electric field gradients and quadrupole couplings", "method": {"name": "r²SCAN+rVV10", "program": "dft", "known_error": "In our tests on 74 crystals, 83 quadrupole couplings of various elements lay typically 10% from the measured ones, and within 25% four times in five, though small ones can be far off."}, "notes": ["The gradients are for atoms at rest. Vzz is the tensor's principal value of largest size. A coupling is the size of eQVzz/h, for the isotope's tabulated quadrupole moment Q (Stone, IAEA, INDC(NDS)-0833, 2021). A site's number counts its element's sites in the structure's order.", "Spin–orbit coupling is left out, which can move the gradients at and beside Te. In our tests it moved some heavy elements' by next to nothing, and Bi's in Bi₂Se₃ by over half."], "caution": "The crystal's structure or ground state is in some doubt; see the notes after the results.", "structure": {"cell": {"a": 3.289, "c": 26.134}, "sites": [["Mo", "1a", 0, 0, 0], ["Mo", "1a", 0, 0, 0.4768], ["Mo", "1b", "1/3", "2/3", 0.2343], ["Mo", "1b", "1/3", "2/3", 0.743], ["Te", "1a", 0, 0, 0.6704], ["Te", "1a", 0, 0, 0.8157], ["Se", "1b", "1/3", "2/3", 0.4132], ["Se", "1b", "1/3", "2/3", 0.5404], ["S", "1a", 0, 0, 0.1762], ["S", "1a", 0, 0, 0.2925], ["S", "1b", "1/3", "2/3", 0.0581], ["S", "1b", "1/3", "2/3", 0.9418]], "relaxed_in": "r²SCAN+rVV10", "starting_structure": "a calculated one from the Alexandria database"}, "values": {"sites": {"Mo1": {"Vzz_1e21_V_per_m2": -9.12, "asymmetry": 0.0, "isotope": "95Mo", "quadrupole_coupling_size_MHz": 4.85, "highest_NQR_line_MHz": 1.46}, "Mo2": {"Vzz_1e21_V_per_m2": -6.89, "asymmetry": 0.0, "isotope": "95Mo", "quadrupole_coupling_size_MHz": 3.67, "highest_NQR_line_MHz": 1.1}, "Mo3": {"Vzz_1e21_V_per_m2": -9.07, "asymmetry": 0.0, "isotope": "95Mo", "quadrupole_coupling_size_MHz": 4.82, "highest_NQR_line_MHz": 1.45}, "Mo4": {"Vzz_1e21_V_per_m2": -1.29, "asymmetry": 0.0, "isotope": "95Mo", "quadrupole_coupling_size_MHz": 0.685, "highest_NQR_line_MHz": 0.206}, "Te1": {"Vzz_1e21_V_per_m2": -19.6, "asymmetry": 0.0}, "Te2": {"Vzz_1e21_V_per_m2": -19.8, "asymmetry": 0.0}, "Se1": {"Vzz_1e21_V_per_m2": -10.5, "asymmetry": 0.0}, "Se2": {"Vzz_1e21_V_per_m2": -10.0, "asymmetry": 0.0}, "S1": {"Vzz_1e21_V_per_m2": -6.11, "asymmetry": 0.0, "Vzz_axis": "along c", "isotope": "33S", "quadrupole_coupling_size_MHz": 10.2, "highest_NQR_line_MHz": 5.12}, "S2": {"Vzz_1e21_V_per_m2": -6.02, "asymmetry": 0.0, "Vzz_axis": "along c", "isotope": "33S", "quadrupole_coupling_size_MHz": 10.1, "highest_NQR_line_MHz": 5.05}, "S3": {"Vzz_1e21_V_per_m2": -6.11, "asymmetry": 0.0, "Vzz_axis": "along c", "isotope": "33S", "quadrupole_coupling_size_MHz": 10.3, "highest_NQR_line_MHz": 5.13}, "S4": {"Vzz_1e21_V_per_m2": -5.83, "asymmetry": 0.0, "Vzz_axis": "along c", "isotope": "33S", "quadrupole_coupling_size_MHz": 9.78, "highest_NQR_line_MHz": 4.89}}}, "ground_state": {"method": "r²SCAN+rVV10", "program": "dft", "energy_above_hull_meV_per_atom": 56, "magnetic_order": "none"}, "notes_on_the_results": {"notes": ["By Löwdin's projections, S1's p orbital along the axis of Vzz holds 1.55 electrons, and the two across it 1.39 each on average; S2's p orbital along the axis of Vzz holds 1.56 electrons, and the two across it 1.40 each on average; S3's p orbital along the axis of Vzz holds 1.55 electrons, and the two across it 1.39 each on average. These counts move charge from anions to cations, so they compare only between sites with like neighbours, and to about 0.03 electron. In our tests an imbalance of under 0.2 electron followed the gradient poorly.", "At Mo1, Mo2, Mo3, Mo4, Te1, Te2, Se1 and Se2, a coarser mesh of k-points may change the gradient by up to a quarter, or by 0.04 × 10²¹ V/m² where it is small.", "The remaining notes are on the crystal's structure and ground state.", "The ground state's bands, in r²SCAN+rVV10, touch or overlap only slightly, and that functional can close a real gap."]}, "run_times": {"this_property": ["r²SCAN+rVV10 single point with electric field gradients, 2 runs (12 atoms): 17 s (450 k-points) and 33 s (900 k-points) on 16 vCPUs (AMD EPYC).", "r²SCAN+rVV10 single point (12 atoms, 450 k-points): 24 s on 16 vCPUs (AMD EPYC).", "Together these used 20 vCPU-minutes."]}}